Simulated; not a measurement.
{"formula": "CuScHfSe4", "space_group": "Imma", "property": "point defect", "of": {"defect": "Mg on Sc's site"}, "method": {"name": "r²SCAN supercell at one k-point, searched from several starting structures in PBEsol, corrected for its size, and set against HSE06's band edges", "program": "VASP 6.6.1, with our DFT code for the band edges and the permittivity, and pydefect 0.10.1 for the correction", "known_error": "Twenty-four acceptors' levels were 0.26 eV from measured ones on average, and mostly too deep; formation energies were 0.5 eV off for Schottky and Frenkel pairs, nearly all in halides, and a like calculation of neutral oxygen vacancies was 0.8 eV off; those tests had no host whose gap r²SCAN closes."}, "notes": ["Charges from +1 to −1 were calculated, in a supercell of 56 atoms whose images lie 10.9 Å apart. There, at one mean-value k-point, away from Γ, VASP relaxed eight defect structures with PBEsol, and then, with r²SCAN, the best at each charge that the defect held. A relaxation stops, often at its first step in the second functional, once it is predicted to gain under 4 meV more in the first or 8 meV in the second, and that gain is counted. One that runs out of steps may have up to 50 meV left. The size correction (after Kumagai and Oba) uses a static permittivity of 19 to 32 by axis, from our DFT code's perturbation theory with r²SCAN. That functional gives this crystal next to no gap, so the permittivity is a rough one, from a coarse k-mesh that avoids the points of high symmetry.", "The values leave out spin–orbit coupling.", "The remaining notes are on the crystal's structure and ground state.", "r²SCAN puts Cu's and Ag's filled d levels too high, so such a compound's gap is typically 0.6 to 1.1 eV too narrow, and can close."], "caution": "Some of these results are doubtful; see the notes after them.", "structure": {"cell": {"a": 7.692, "b": 7.707, "c": 10.906}, "sites": [["Cu", "4e", 0, 0.25, 0.6198], ["Sc", "4a", 0, 0, 0], ["Hf", "4c", 0.25, 0.25, 0.25], ["Se", "8h", 0, 0.0066, 0.2494], ["Se", "8i", 0.2443, 0.25, 0.0062]], "relaxed_in": "r²SCAN", "starting_structure": "a calculated one from the Alexandria database"}, "values": {"host_band_gap_eV": 0.59, "stable_charges": [0, -1], "transition_levels": [{"charges": "0/-1", "above_valence_band_eV": 0.01, "below_conduction_band_eV": 0.58, "kind": "shallow acceptor"}], "formation_energy_with_fermi_level_at_valence_band_top_eV": {"0": 0.69, "-1": 0.7}, "formation_energy_with_fermi_level_in_mid_gap_eV": 0.41, "growth_for_these_energies": {"favours_the_defect": "most", "chemical_potentials_from_elements_at_0_K_eV": {"Mg": -2.72, "Sc": -4.6}, "in_equilibrium_with": ["solid HfSe₂ from the Materials Project", "solid CuSe from our own calculations", "solid MgSe from the Materials Project"]}}, "ground_state": {"method": "r²SCAN", "program": "our DFT code", "energy_above_hull_meV_per_atom": 0, "magnetic_order": "none"}, "notes_on_the_results": {"notes": ["Aligned by the mean electrostatic potential, HSE06's valence-band top lies 0.38 eV below r²SCAN's, and its conduction-band bottom 0.18 eV above r²SCAN's, whose gap is 0.02 eV with the supercell's settings. Since its bands meet or nearly do, r²SCAN's edges needn't be the same states as HSE06's, so whatever rests on them is rough. Unless it is said below, a deep level stays put while those edges move, so its depth changes by that edge's shift.", "The level (0/−1) is shallow: no deeper state of its hole was found by a search that began in PBEsol, and a hydrogen-like model with a calculated band mass of 0.36 free-electron masses binds it by under 0.01 eV.", "At a charge of −1, it has 6 Se at 2.69 to 2.74 Å, where Sc had 6 Se at 2.69 to 2.72 Å.", "With so narrow a gap in r²SCAN the bands are far from parabolic, so the band mass is rough, and so is a shallow level's depth. Only the nearest neighbours are listed, so longer bonds may be left out."]}, "run_times": {"this_property": ["Our DFT code, r²SCAN single point (14 atoms, 3×3×3 k-mesh): 18 s on 4 vCPUs (Intel Xeon).", "Our DFT code, HSE06 single point, 2 runs (14 atoms, 48 k-points): 1.9 to 3.6 min each on 16 vCPUs (Intel Xeon).", "Our DFT code, HSE06 single point with band energies (14 atoms, 48 k-points, bands at 4 k-points): 4.6 min on 16 vCPUs (Intel Xeon).", "Our DFT code, r²SCAN single point with band energies (14 atoms, 4×4×4 k-mesh, bands at 4 k-points): 27 s on 4 vCPUs (Intel Xeon).", "Our DFT code, r²SCAN DFPT permittivity and Born charges with their ground state (14 atoms, 3×3×3 k-mesh): 7.3 min on 16 vCPUs (Intel Xeon).", "Our DFT code, r²SCAN DFPT Γ-point phonons with their ground state (14 atoms, 3×3×3 k-mesh): 34 min on 16 vCPUs (Intel Xeon).", "pydefect, finite-size charge corrections, 7 runs: 2 to 3 s each on 4 vCPUs (AMD EPYC), summing to 17 s.", "Its runs, timed or not, include those on the perfect crystal, and any on an element, but not those behind its hull of competing phases."]}}